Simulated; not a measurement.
{"formula": "WMnIr2", "space_group": "I4/mmm", "property": "Bader charges", "method": {"name": "r²SCAN, with Bader's analysis of the density", "program": "our DFT code", "known_error": "In our tests on over 100 crystals, our DFT code's and VASP's mean charges of an element differed by 0.01 e in the median, and by about 0.3 e at most, in perchlorates, where our DFT code's match a calculation with all the electrons."}, "notes": ["A Bader charge is not an oxidation state: in a salt it's usually smaller, and in an alloy it also counts how the atoms share the space.", "Our own script averages the atoms' charges, and gives any maximum of the density on a bond between two like atoms of a non-metal or metalloid to those atoms.", "Electrons between the atoms, as in an electride, count as an atom's unless the density has a maximum there.", "The values leave out spin–orbit coupling.", "The remaining notes are on the crystal's structure and ground state.", "r²SCAN can give a metal moments that are too large, or that the real one lacks, and can choose the wrong order."], "values": {"mean_charges_e": {"W": 1.02, "Mn": 0.76, "Ir": -0.89}, "mean_basin_volumes_Å3": {"W": 13.2, "Mn": 9.7, "Ir": 17.1}}, "structure": {"cell": {"a": 3.904, "c": 7.493}, "sites": [["W", "2a", 0, 0, 0], ["Mn", "2b", 0, 0, 0.5], ["Ir", "4d", 0, 0.5, 0.25]], "relaxed_in": "r²SCAN", "starting_structure": "a calculated one from the Alexandria database"}, "ground_state": {"method": "r²SCAN", "program": "our DFT code", "energy_above_hull_meV_per_atom": 56, "magnetic_order": "antiferromagnetic"}, "run_times": {"this_property": ["Our DFT code, r²SCAN single point with Bader charges (8 atoms, 1,728 k-points, spin-polarised): 28 s on 16 vCPUs (Intel Xeon)."]}}